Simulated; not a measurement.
{"formula": "NaTl2Br3", "space_group": "Immm", "property": "effective masses", "method": {"name": "r²SCAN+rVV10 without spin–orbit coupling or phonons, as the bare bands' conductivity masses, averaged over each edge's carriers at 300 K", "program": "The DFT code and BoltzTraP2 26.3.1", "known_error": "Without spin–orbit coupling, masses in compounds of Tl, Pb, Bi, Po or At can be far off, and in our tests on two lead chalcogenides were about four times the measured ones or more."}, "notes": ["A carrier's mass is the harmonic mean over directions.", "The distance to the next band is the least at one k-point, among the states within 0.1 eV of the edge.", "Spin–orbit coupling on its heavy atoms can change the masses markedly.", "Coordinates of k are in the reciprocal axes of the conventional cell.", "The remaining notes are on the crystal's structure and ground state.", "Without spin–orbit coupling, the gap in r²SCAN+rVV10 of a halide of Tl or Pb is typically about 10% too narrow.", "With spin–orbit coupling a gap in r²SCAN+rVV10 is usually too narrow, so it needn't be nearer the real one than the gap without."], "structure": {"cell": {"a": 4.333, "b": 6.415, "c": 13.996}, "sites": [["Na", "2a", 0, 0, 0], ["Tl", "4i", 0, 0, 0.3285], ["Br", "2d", 0.5, 0, 0.5], ["Br", "4j", 0.5, 0, 0.1423]], "relaxed_in": "r²SCAN+rVV10", "starting_structure": "a calculated one from the Alexandria database"}, "values": {"electron_mass_mₑ": 0.46, "electron_masses_by_direction_mₑ": {"along a": 0.42, "along c": 0.44, "along b": 0.53}, "electron_density_of_states_mass_mₑ": 0.7, "effective_density_of_conduction_states_at_300_K_per_cm3": 1.5e+19, "conduction_bottom_at": "zone-boundary point k = (0.5, 0.5, 0)", "distance_to_the_next_conduction_band_eV": 0.96, "hole_mass_mₑ": 0.73, "hole_masses_by_direction_mₑ": {"along b": 0.49, "along c": 0.66, "along a": 1.8}, "hole_density_of_states_mass_mₑ": 1.3, "effective_density_of_valence_states_at_300_K_per_cm3": 3.7e+19, "valence_top_at": "near k = (0, 0.54, 0)", "distance_to_the_next_valence_band_eV": 0.51}, "ground_state": {"method": "r²SCAN+rVV10", "program": "dft", "energy_above_hull_meV_per_atom": 37, "magnetic_order": "none"}, "run_times": {"this_property": ["r²SCAN+rVV10 single point with band energies (6 atoms, 48 k-points, bands at 65 k-points): 8 s on 4 vCPUs (Intel Xeon).", "r²SCAN+rVV10 single point with band energies, 4 runs (6 atoms, 48 k-points): from 5 s (bands at 251 k-points) to 9 s (bands at 320 k-points) on 16 vCPUs (Intel Xeon), summing to 28 s.", "BoltzTraP2, band interpolation and Boltzmann transport (6 atoms, 3 bands, 521 irreducible k-points): 5 s on 4 vCPUs (AMD EPYC).", "Together these used 8.3 vCPU-minutes."]}}